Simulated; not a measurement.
{"formula": "HfMn6Al6", "space_group": "Imm2", "property": "magnetic ground state among collinear orders", "method": {"name": "r²SCAN", "program": "dft", "known_error": "On metals of V to Ni other than oxides and halides in our tests, it told rightly whether a magnet has a net moment or is an antiferromagnet in 82 of 96, made strong magnets' net moments 14% too large on average, and gave moments to 13 of 22 that have no magnetic order. Its competing phases and elements may have used any of our builds. Put on one zero, their energies agreed within 0.13 meV per atom in nine of ten, but about one magnetic run in fifty ended in another state."}, "notes": ["The moments are spins alone, and a site's is that within a sphere whose radius is about 0.4 of its atom's shortest bond.", "A label such as Mn1 counts that element's sites, in the structure's order.", "The values with spin–orbit coupling rest on a further run, with no atom moved and the spins started along c. All the others leave it out.", "Plain r²SCAN's moments in the antiferromagnetic metals that we tested were about right where the measured ones are large, but 1 to 2 μB too high where those are about 2 μB or less. Plain r²SCAN also gives moments, small or large, to many metals that have no magnetic order."], "caution": "Some of these results are doubtful; see the notes after them.", "structure": {"cell": {"a": 8.613, "b": 8.839, "c": 5.048}, "sites": [["Hf", "2a", 0, 0, 0], ["Mn", "4c", 0.2363, 0, 0.4982], ["Mn", "8e", 0.2487, 0.254, 0.7652], ["Al", "4c", 0.3409, 0, 0.9826], ["Al", "4d", 0, 0.1824, 0.5144], ["Al", "4d", 0, 0.3479, 0.0287]], "relaxed_in": "r²SCAN", "starting_structure": "a calculated one from the Alexandria database"}, "values": {"magnetic_order": "antiferromagnetic", "kind_of_order_is_decided_in_this_method": true, "net_moment_μB_per_formula_unit": 0.0, "site_moments_μB": {"Hf": [0.15, -0.15], "Mn1": [2.91, -2.91], "Mn2": [2.96, -2.96], "Al3": [0.06, -0.06], "Al1": [0.03, -0.03]}, "with_spin_orbit": {"sizes_of_spin_moments_μB": {"Hf": 0.15, "Mn": 2.94}}, "without_it_on_the_same_k_points": {"sizes_of_spin_moments_μB": {"Hf": 0.15, "Mn": 2.95}}, "list_of_orders": [{"order": "the ground state's order (spins opposed in all of the Mn2–Mn2 pairs at 2.54 Å, half of the Mn1–Mn2 pairs at 2.54 Å and none of the Mn2–Mn2 pairs at 4.28 Å)", "energy_meV_per_magnetic_atom": -68}, {"order": "spins opposed in all of the Mn2–Mn2 pairs at 2.54 Å, half of the Mn1–Mn2 pairs at 2.54 Å and all of the Mn2–Mn2 pairs at 4.28 Å", "energy_meV_per_magnetic_atom": -45}, {"order": "spins opposed in none of the Mn2–Mn2 pairs at 2.54 Å, half of the Mn1–Mn2 pairs at 2.54 Å and all of the Mn2–Mn2 pairs at 4.28 Å", "energy_meV_per_magnetic_atom": -27}, {"order": "parallel spins", "energy_meV_per_magnetic_atom": 0}]}, "ground_state": {"method": "r²SCAN", "program": "dft", "energy_above_hull_meV_per_atom": 66}, "notes_on_the_results": {"notes": ["By their coarse meshes of k-points, the list's energies can be several meV off.", "The crystal's relaxation began in space group Immm with 13 atoms in the primitive cell, and didn't keep that symmetry.", "Spins are opposed in all of the Mn1–Mn2 pairs at 2.48 Å and in all of the Mn2–Mn2 pairs at 2.52 Å. The spins form (001) layers 1.2 to 1.3 Å apart, two up and two down.", "This is the lowest state found from 19 collinear starts. The list's distances and energies, per Mn, are from rougher runs with fewer k-points, on the structure relaxed from parallel spins. With the two compared states relaxed and with the full k-points, this state lies 125 meV per Mn below parallel spins. The list leaves out further states, from −24 up."]}}